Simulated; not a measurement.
{"formula": "TiVO3", "space_group": "R3c", "property": "effective masses", "method": {"name": "r²SCAN+U without spin–orbit coupling or phonons, as the bare bands' conductivity masses, averaged over each edge's carriers at 300 K", "program": "The DFT code and BoltzTraP2 26.3.1", "known_error": "We have no test on magnets or on bands as narrow as its electrons', whose masses depend strongly on the functional and the U, and whose real carriers often hop as small polarons."}, "notes": ["A carrier's mass is the harmonic mean over directions.", "The distance to the next band is the least at one k-point, among the states within 0.1 eV of the edge.", "The moments are held in their order, which a real crystal may have lost at 300 K. Another order, even of nearly the same energy, can halve or double a heavy mass.", "These masses can depend strongly on the U, and with the same U two codes differed by a quarter in one of our tests. Real carriers in such a crystal may hop as small polarons, which are left out.", "Coordinates of k are in the reciprocal axes of the conventional cell.", "The remaining notes are on the crystal's structure and ground state.", "In our tests on oxides, the gap in r²SCAN with a U missed measured ones by 0.5 eV on average, and was about as often too wide as too narrow.", "r²SCAN+U can choose the wrong magnetic order, or give one to a crystal that really has none."], "caution": "The crystal's structure or ground state is in some doubt; see the notes after the results.", "values": {"electron_mass_mₑ": 4.3, "electron_masses_by_direction_mₑ": {"in the ab plane": 4.7, "along c": 3.6}, "electron_density_of_states_mass_mₑ": 10, "effective_density_of_conduction_states_at_300_K_per_cm3": 8.1e+20, "conduction_bottom_at": "near k = (0.11, 0.04, 0.27)", "distance_to_the_next_conduction_band_of_its_spin_eV": 0.0, "hole_mass_mₑ": 2.8, "hole_masses_by_direction_mₑ": {"in the ab plane": 4.6, "along c": 1.5}, "hole_density_of_states_mass_mₑ": 3.3, "effective_density_of_valence_states_at_300_K_per_cm3": 1.5e+20, "valence_top_at": "zone-boundary point k = (0, 0, 1.5)", "distance_to_the_next_valence_band_of_its_spin_eV": 0.29}, "structure": {"cell": {"a": 5.079, "c": 13.974}, "sites": [["Ti", "6a", 0, 0, 0], ["V", "6a", 0, 0, 0.2004], ["O", "18b", 0.0122, 0.3688, 0.2685]], "relaxed_in": "r²SCAN+U (U = 1.4 eV on Ti and 1 eV on V)", "starting_structure": "a calculated one from the Materials Project"}, "ground_state": {"method": "r²SCAN+U", "program": "dft", "energy_above_hull_meV_per_atom": 16, "magnetic_order": "antiferromagnetic"}, "notes_on_the_results": {"notes": ["The remaining notes are on the crystal's structure and ground state.", "The crystal lies 16 meV per atom above another structure of this formula, one from the Materials Project in space group R-3."]}, "run_times": {"this_property": ["r²SCAN+U single point with band energies, 6 runs (10 atoms, 432 k-points, spin-polarised): from 16 s (bands at 78 k-points) to 31 s (bands at 320 k-points) on 16 vCPUs (AMD EPYC), summing to 2.3 min.", "BoltzTraP2, band interpolation and Boltzmann transport (10 atoms, 12 bands, 587 irreducible k-points): 16 s on 4 vCPUs (AMD EPYC).", "Together these used 38 vCPU-minutes."]}}